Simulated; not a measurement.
{"formula": "V2CoRh3", "space_group": "Cmmm", "property": "relaxed structure and formation energy", "method": {"name": "r²SCAN", "program": "dft", "known_error": "On magnetic metals in our tests, it missed measured formation enthalpies by 0.08 eV per atom and volumes by 2% on average. Its competing phases and elements may have used any of our builds. Put on one zero, their energies agreed within 0.13 meV per atom in nine of ten, but about one magnetic run in fifty ended in another state."}, "notes": ["A learned potential took the relaxation's first steps, and DFT finished it. No distortion of lower symmetry was looked for, except any that an order of spins or orbitals brings, so the crystal may be unstable against one.", "The hull is built from a list of measured and predicted phases of these elements, in the same method. Most of those were relaxed by a learned potential and then loosely by DFT, which in a few left the potential's cell as it was.", "In our tests the cohesive energies of 22 transition metals missed by 0.4 eV per atom on average, and a compound carries its elements' errors in proportion.", "The states at the Fermi level are averaged over about 0.1 eV.", "A label such as Rh1 counts that element's sites, in the structure's order.", "The formation energy is relative to bcc V, ferromagnetic fcc Co (lower in r²SCAN than its usual form) and fcc Rh.", "Our list of phases has no other structure of this formula, so none was compared.", "r²SCAN puts the magnetic metals Cr, Fe and Co too low in energy beside many of their compounds, so one that has been made can seem unstable, most of all where that element is among its competing phases. In our tests, the formation energies of CoSb, Co₂P, Zr₂Co, HfCo₂, FeGe, FeSi and Cr₃Si lay about 0.1 to 0.2 eV per atom above measured ones, but those of Pt's alloys with Cr or Fe (CrPt₃, FePt, FePt₃ and Fe₃Pt) lay about as far below.", "r²SCAN can give a metal moments that are too large, or that the real one lacks, and can choose the wrong order."], "values": {"formation_energy_eV_per_atom": -0.345, "energy_above_hull_meV_per_atom": 17, "cohesive_energy_eV_per_atom": 5.41, "band_gap_eV": 0.0, "states_at_fermi_level_per_eV_per_atom": 0.66, "unenhanced_sommerfeld_coefficient_mJ_per_K2_per_mol_of_atoms": 1.56, "density_g_per_cm3": 9.93, "volume_Å3_per_atom": 13.09, "magnetic_order": "ferrimagnetic", "kind_of_order_is_decided_in_this_method": true, "net_moment_μB_per_formula_unit": 0.22, "dimensions_of_bonding": 3, "is_polar": false, "nearest_neighbours_Å": {"V–Rh": 2.57, "Co–Rh": 2.61}, "neighbours": {"V": "8 Rh (2 at 2.57, 4 at 2.61 and 2 at 2.70 Å), 2 Co at 2.64 Å and 2 V at 2.82 Å [cuboctahedron]", "Co": "8 Rh (4 at 2.61 and 4 at 2.63 Å) and 4 V at 2.64 Å [cuboctahedron]", "Rh1": "4 V at 2.57 Å, 4 Co at 2.61 Å and 4 Rh at 2.70 Å [cuboctahedron]", "Rh2": "6 V (4 at 2.61 and 2 at 2.70 Å), 2 Co at 2.63 Å and 4 Rh at 2.70 Å [cuboctahedron]"}, "shortest_distances_of_other_pairs_Å": {"Co–Co": 3.59}, "lowest_mixture_of_other_formulas": [{"formula": "VRh", "space_group": "Cmmm", "share_of_atoms": 0.5, "formation_energy_eV_per_atom": -0.442, "structure_is_from": "the Materials Project"}, {"formula": "VRh3", "space_group": "P6_3/mmc", "share_of_atoms": 0.333, "formation_energy_eV_per_atom": -0.424, "structure_is_from": "the Materials Project"}, {"formula": "Co", "share_of_atoms": 0.167}], "energy_above_that_mixture_meV_per_atom": 17}, "structure": {"cell": {"a": 3.788, "b": 11.535, "c": 3.595}, "sites": [["V", "4i", 0, 0.3406, 0], ["Co", "2a", 0, 0, 0], ["Rh", "2c", 0.5, 0, 0.5], ["Rh", "4j", 0, 0.1665, 0.5]], "relaxed_in": "r²SCAN", "before_relaxation": {"source": "a calculated one from the Alexandria database", "space_group": "Cmmm", "cell": {"a": 3.791, "b": 11.519, "c": 3.636}, "sites": [["V", "4i", 0, 0.3428, 0], ["Co", "2a", 0, 0, 0], ["Rh", "2c", 0.5, 0, 0.5], ["Rh", "4j", 0, 0.166, 0.5]]}}, "notes_on_the_results": {"notes": ["The VRh₃ in the mixture lies 9 meV per atom below a measured form, which is in space group Pm-3m (COD 1523066)."]}, "run_times": {"relaxation_and_ground_state": ["The learned potential PET-OMat, first guess at the structure, which DFT may not use (6 atoms): 8 s on 4 vCPUs (AMD EPYC).", "r²SCAN single point (6 atoms, 120 k-points, spin-polarised): 2.2 min on 4 vCPUs (AMD EPYC).", "r²SCAN single point (12 atoms, 288 k-points, spin-polarised, light settings): 56 s on 16 vCPUs (AMD EPYC).", "r²SCAN relaxation (6 atoms, 480 k-points, spin-polarised, 7 steps): 14 s on 16 vCPUs (AMD EPYC).", "r²SCAN single point, 6 runs (6 atoms): from 9 s (576 k-points, light settings) to 39 s (1,080 k-points, spin-polarised) on 4 vCPUs (AMD EPYC), summing to 1.9 min.", "r²SCAN single point, 9 runs (12 atoms, 288 k-points, spin-polarised, light settings): 9 to 15 s each on 16 vCPUs (AMD EPYC), summing to 1.9 min.", "r²SCAN single point with band energies (6 atoms, 1,080 k-points, bands at 415 k-points, spin-polarised): 18 s on 16 vCPUs (AMD EPYC).", "Together these used 71 vCPU-minutes."]}}